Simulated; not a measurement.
{"formula": "Ba3SrGe2", "space_group": "Ibam", "property": "Bader charges", "method": {"name": "r²SCAN, with Bader's analysis of the density", "program": "our DFT code", "known_error": "In our tests on over 100 crystals, our DFT code's and VASP's mean charges of an element differed by 0.01 e in the median, and by about 0.3 e at most, in perchlorates, where our DFT code's match a calculation with all the electrons."}, "notes": ["Sites are numbered by element in the order of the structure's list, and are given only where an element's atoms differ by 0.05 e or more.", "A Bader charge is not an oxidation state: in a salt it's usually smaller, and in an alloy it also counts how the atoms share the space.", "Our own script averages the atoms' charges, and gives any maximum of the density on a bond between two like atoms of a non-metal or metalloid to those atoms."], "caution": "The crystal's structure or ground state is in some doubt; see the notes after the results.", "structure": {"cell": {"a": 7.678, "b": 16.413, "c": 7.502}, "sites": [["Ba", "4a", 0, 0, 0.25], ["Ba", "8j", 0.2177, 0.311, 0], ["Sr", "4b", 0.5, 0, 0.25], ["Ge", "8j", 0.2341, 0.6165, 0]], "relaxed_in": "r²SCAN", "starting_structure": "a calculated one from the Alexandria database"}, "values": {"mean_charges_e": {"Ba": 1.1, "Sr": 1.22, "Ge": -2.26}, "charges_of_unlike_sites_e": {"Ba1": 1.03, "Ba2": 1.13}, "mean_basin_volumes_Å3": {"Ba": 34.7, "Sr": 22.6, "Ge": 54.8}}, "ground_state": {"method": "r²SCAN", "program": "our DFT code", "energy_above_hull_meV_per_atom": 54, "magnetic_order": "none"}, "notes_on_the_results": {"notes": ["The remaining notes are on the crystal's structure and ground state.", "In r²SCAN, a gap as narrow as this crystal's is often half the real one, or less."]}, "run_times": {"this_property": ["Our DFT code, r²SCAN single point with Bader charges (12 atoms, 75 k-points): 25 s on 4 vCPUs (AMD EPYC)."]}}